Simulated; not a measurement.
{"formula": "CaCuIn3", "space_group": "I4mm", "property": "relaxed structure and formation energy", "method": {"name": "r²SCAN", "program": "our DFT code", "known_error": "On alloys and other crystals with few anions or none in our tests, it missed measured formation enthalpies by 0.05 eV per atom and volumes by 1.5% on average. Its competing phases and elements may have used any of our builds. Put on one zero, their energies agreed within 0.13 meV per atom in nine of ten, but about one magnetic run in fifty ended in another state."}, "notes": ["The hull is built from a list of measured and predicted phases of these elements, in the same method. Most of those were relaxed by a learned potential and then loosely by DFT, which in a few left the potential's cell as it was.", "In our tests the cohesive energies of 22 transition metals missed by 0.4 eV per atom on average, and a compound carries its elements' errors in proportion.", "The states at the Fermi level are averaged over about 0.1 eV.", "A label such as In1 counts that element's sites, in the structure's order.", "The formation energy is relative to fcc Ca, fcc Cu and tetragonal In."], "structure": {"cell": {"a": 4.423, "c": 12.102}, "sites": [["Ca", "2a", 0, 0, 0], ["Cu", "2a", 0, 0, 0.397], ["In", "2a", 0, 0, 0.606], ["In", "4b", 0, 0.5, 0.2742]], "relaxed_in": "r²SCAN", "before_relaxation": {"source": "a guess, made by putting other elements into a structure that a learned potential had relaxed, and scaling its cell", "space_group": "I4mm", "cell": {"a": 4.658, "c": 10.944}, "sites": [["Ca", "2a", 0, 0, 0], ["Cu", "2a", 0, 0, 0.3655], ["In", "2a", 0, 0, 0.5974], ["In", "4b", 0, 0.5, 0.2608]]}}, "values": {"formation_energy_eV_per_atom": -0.335, "energy_above_hull_meV_per_atom": 45, "cohesive_energy_eV_per_atom": 2.97, "band_gap_eV": 0.0, "states_at_fermi_level_per_eV_per_atom": 0.39, "unenhanced_sommerfeld_coefficient_mJ_per_K2_per_mol_of_atoms": 0.91, "density_g_per_cm3": 6.29, "volume_Å3_per_atom": 23.67, "magnetic_order": "none", "dimensions_of_bonding": 3, "is_polar": true, "nearest_neighbours_Å": {"Cu–In": 2.53, "Ca–Cu": 3.37}, "neighbours": {"Ca": "4 Cu at 3.37 Å and 12 In (4 at 3.38, 4 at 3.52 and 4 at 3.99 Å)", "Cu": "5 In (1 at 2.53 and 4 at 2.66 Å) and 4 Ca at 3.37 Å", "In1": "1 Cu at 2.53 Å, 4 In at 3.01 Å and 4 Ca at 3.38 Å", "In2": "2 Cu at 2.66 Å (112° apart), 6 In (2 at 3.01 and 4 at 3.13 Å) and 4 Ca (2 at 3.52 and 2 at 3.99 Å)"}, "lowest_mixture_of_other_formulas": [{"formula": "CaIn2", "space_group": "P6_3/mmc", "share_of_atoms": 0.6, "formation_energy_eV_per_atom": -0.594, "structure_is_from": "the Materials Project"}, {"formula": "CuIn", "space_group": "P6/mmm", "share_of_atoms": 0.4, "formation_energy_eV_per_atom": -0.061, "structure_is_from": "Alexandria"}], "energy_above_that_mixture_meV_per_atom": 45}, "repeats": [{"of": "relaxation and ground state", "report": ["VASP relaxed CaCuIn₃ again in r²SCAN, from our DFT code's structure but with its own starting spins, with VASP's own PAW files and energies of the elements. Our DFT code's values are in brackets.", "It has space group I4mm, with a = 4.448 Å (4.423 Å), c = 11.987 Å (12.102 Å), and no atom shifted by more than 0.016 Å within the cell.", "Formation energy: −0.338 eV per atom (−0.335).", "Volume: 23.71 Å³ per atom (23.67).", "Gap: 0.00 eV (0.00)."], "run_times": {"this_calculation": ["The learned potential PET-OMat, finite-difference Hessian to precondition DFT's relaxation (5 atoms): 7 s on 4 vCPUs (AMD EPYC)."]}}], "notes_on_the_results": {"notes": ["DFT reaches this structure both by itself and after a learned potential has taken the relaxation's first steps. No distortion of lower symmetry was looked for, except any that an order of spins or orbitals brings, so the crystal may be unstable against one.", "Another structure of this formula, one from Alexandria in space group Pnma, lies 1 meV per atom below the crystal, which counts as a tie, and its volume is about 3% smaller.", "No moments survive from a start with parallel spins."]}, "run_times": {"relaxation_and_ground_state": ["The learned potential PET-MAD, first guess at the structure, which DFT may not use (5 atoms): 19 s on 4 vCPUs (AMD EPYC).", "Our DFT code, r²SCAN single point, 5 runs (5 atoms): from 9 s (256 k-points, light settings) to 21 s (864 k-points) on 4 vCPUs (Intel Xeon), summing to 70 s.", "Our DFT code, r²SCAN relaxation, 3 runs (5 atoms): from 8 s (147 k-points, 3 steps) to 34 s (400 k-points, 5 steps) on 4 vCPUs (Intel Xeon), summing to 72 s.", "Our DFT code, r²SCAN relaxation (5 atoms, 864 k-points, 6 steps): 16 s on 16 vCPUs (AMD EPYC).", "Our DFT code, r²SCAN single point with band energies (5 atoms, 400 k-points, bands at 172 k-points): 40 s on 4 vCPUs (Intel Xeon).", "Together these used 18 vCPU-minutes."]}}